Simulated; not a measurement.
{"property": "how strain changes a hop's barrier", "host": "orthorhombic Si2N2O", "formula": "Si2N2O", "defect": "an interstitial In", "symbol": "In_i", "method": "Plane-wave PAW DFT, in a supercell of 160 sites with one k-point away from Γ, Gaussian smearing of 0.01 eV and no symmetry, at 0 K and without vibrations, dispersion or spin–orbit coupling. The starts are the lowest form and the highest saddle of the lowest path for long-range travel that a search with elastic bands had found in r²SCAN, without strain and with an older build. r²SCAN relaxed the atoms to 0.005 eV/Å without strain, and to 0.01 at each strain of the series. The saddle, to twice those forces, came from a minimum-mode search that tested its curvature and order once but not its ends, and was mostly followed by relaxations across that mode and our own Newton steps along it. HSE06 and PBEsol each moved the atoms again, without strain. Each method has its own lattice and elastic constants, and its cutoff's middle is 570 eV in r²SCAN, 510 eV in HSE06 and 510 eV in PBEsol. Each relaxed cell was searched for lower electronic states. A strained one starts from the unstrained structure and magnetic order, so another form may come lower under strain. Dipoles come from the stress less the perfect supercell's, averaged over the defect's own symmetry. Charged formation energies have Kumagai and Oba's correction, with r²SCAN's static permittivity and its slope in the strain. Their dipoles take the band edge's own slope, in place of the program's estimated offset. A barrier is a plain difference of energies.", "known_error": "This kind missed its check against measurements. The main methods missed five measured migration volumes, all small, by 93% of their mean size on average. Only one was in a host with a gap, germanium, where r²SCAN has the right sign but over twice the size. No saddle's anisotropy was checked. A migration volume can depend on the supercell's size, mostly in oxides and Ge. In r²SCAN a larger supercell changed 13 of 77 migration volumes by over 10% and 0.5 Å³, with a median of 19% among those. Ten of them were among the 32 in oxides, and two among the five in Ge.", "definitions": "Strain and stress are positive in tension. The conventional cell's a lies along x and its b in the plane of x and y, and tensors are listed as xx, yy, zz, yz, xz and xy. The elastic dipole is minus the formation energy's slope in the strain, with the atoms' chemical potentials fixed. The relaxation volume is that energy's slope in the pressure, where 1 Å³ is 6.24 meV/GPa. It's the crystal's change of volume at a fixed number of sites. An atom's listed neighbours are only its nearest, and may leave out bonds that are over about a tenth longer. A charged defect's values depend on where its electrons go, and have the Fermi level tied to the valence band's top unless they name the conduction band. Where a strain splits either edge, dipoles and slopes take its mean. The barrier is the saddle's energy over the lowest form's, which needn't lie beside it, and leaves out the defect's formation. The migration dipole is the saddle's less the mean over the lowest form's orientations, and a positive migration volume means that pressure raises the barrier. Under biaxial strain the crystal is a film on the named plane with a free face, and under uniaxial stress a bar along the named direction with free sides, both by linear elasticity.", "notes": ["This charge needn't be the stable one at a given Fermi level.", "Without strain, one such path runs only along one line, or any equivalent one, and the search found none as low that spreads further."], "host_crystal": {"space_group": "Cmc2_1", "a_b_c_Å": {"r²SCAN": [8.885, 5.501, 4.856], "HSE06": [8.887, 5.506, 4.857], "PBEsol": [8.92, 5.517, 4.864]}, "volume_per_atom_Å3": {"r²SCAN": 11.87, "HSE06": 11.88, "PBEsol": 11.97}, "bulk_modulus_GPa": {"r²SCAN": 134, "HSE06": 143, "PBEsol": 123}, "elastic_constants_in_r²SCAN_GPa": {"C11": 322, "C12": 78, "C13": 51, "C22": 245, "C23": 31, "C33": 338, "C44": 144, "C55": 64, "C66": 79}, "band_gap_eV": {"r²SCAN": 5.63, "HSE06": 6.59, "PBEsol": 4.95}, "gap_under_pressure_meV_per_GPa": {"r²SCAN": 66.4, "HSE06": 57.8, "PBEsol": 64.8}}, "lowest_form": {"charge": 1, "net_spin_μB": 0, "structure_in_r²SCAN": {"point_group_within_0.1_Å": "m", "in_words": "One In lies between the sites, with 2 O at 2.50 to 2.54 Å, 2 N at 2.65 Å, 1 O at 2.80 Å, 4 N at 2.90 to 2.99 Å and 2 Si at 2.95 Å.", "nearest_atoms_Å": ["In 0.00 0.00 0.00", "O 0.00 2.47 -0.36", "O 0.00 -1.06 2.31", "N 2.03 -1.50 -0.80", "N -2.04 -1.50 -0.80", "O 0.00 -1.03 -2.60", "N -2.48 1.28 -0.77", "N 2.49 1.28 -0.77", "Si -2.94 -0.23 -0.02", "Si 2.94 -0.24 -0.02", "N -2.50 -0.11 1.65", "N 2.50 -0.11 1.65"]}, "Bader_charges_and_volumes_in_r²SCAN": "In +0.77 e and 20.0 Å³; the perfect host's N -2.41 e and 17.5 Å³; the perfect host's O -1.70 e and 17.9 Å³; the perfect host's Si +3.26 e and 3.0 Å³", "elastic_dipole_eV": {"r²SCAN": [9.4, 14.0, 7.8, -1.4, 0.0, 0.0], "HSE06": [9.1, 14.0, 7.8, -1.3, 0.0, 0.0], "PBEsol": [7.6, 12.1, 6.8, -1.3, 0.0, 0.0]}, "relaxation_volume_Å3": {"r²SCAN": 13.0, "HSE06": 11.9, "PBEsol": 12.0}, "relaxation_volume_with_the_Fermi_level_at_the_conduction_band_Å3": {"r²SCAN": 23.6, "HSE06": 21.2, "PBEsol": 22.4}}, "saddle": {"charge": 1, "net_spin_μB": 0, "structure_in_r²SCAN": {"point_group_within_0.1_Å": "m", "in_words": "One In lies between the sites, with 1 O at 2.28 Å, 1 O at 2.52 Å and 2 N at 2.65 to 2.66 Å. The host's other largest moves are O by 0.41 Å and O by 0.34 Å.", "nearest_atoms_Å": ["In 0.00 0.00 0.00", "O 0.00 2.04 1.02", "O 0.00 -1.80 -1.75", "N 2.48 0.86 0.38", "N -2.48 0.87 0.38"]}, "Bader_charges_and_volumes_in_r²SCAN": "In +0.76 e and 21.1 Å³", "elastic_dipole_eV": {"r²SCAN": [9.6, 18.8, 7.0, 6.1, 0.0, 0.0], "HSE06": [9.1, 18.6, 6.8, 6.0, 0.0, 0.0], "PBEsol": [7.8, 16.5, 5.8, 5.4, 0.0, 0.0]}, "relaxation_volume_Å3": {"r²SCAN": 15.2, "HSE06": 13.7, "PBEsol": 14.0}, "relaxation_volume_with_the_Fermi_level_at_the_conduction_band_Å3": {"r²SCAN": 25.8, "HSE06": 22.9, "PBEsol": 24.3}}, "hop": {"largest_moves_between_its_ends": "In by (0.0, -1.2, 2.4) Å", "barrier_eV": {"r²SCAN": 0.82, "HSE06": 0.81, "PBEsol": 0.77}, "migration_dipole_eV": {"r²SCAN": [0.2, 4.8, -0.8, 6.1, 0.0, 0.0], "HSE06": [0.0, 4.6, -1.0, 6.0, 0.0, 0.0], "PBEsol": [0.1, 4.3, -1.0, 5.4, 0.0, 0.0]}, "migration_volume_Å3": {"r²SCAN": 2.2, "HSE06": 1.7, "PBEsol": 2.0}, "slopes_of_the_barrier": {"meV_per_%_of_biaxial_strain": {"(0 0 1)": {"r²SCAN": -52, "HSE06": -48, "PBEsol": -47}}, "meV_per_%_of_strain_under_uniaxial_stress": {"[1 0 0]": {"r²SCAN": 11, "HSE06": 14, "PBEsol": 11}}}, "classical_rates_with_an_assumed_prefactor_of_1e13_per_s": {"at_400_°C": {"log10_of_hops_per_s": {"r²SCAN": 6.9, "HSE06": 6.9, "PBEsol": 7.2}, "factor_at_1_GPa_of_pressure": {"r²SCAN": 0.79, "HSE06": 0.83, "PBEsol": 0.81}, "range_of_the_methods_in_decades": 0.3}}}, "agreement_of_the_methods": "Each of the defect's volumes and slopes has 3 methods. Of the 7 that aren't close to zero, they agree on every sign, and their range is a median 10% of the largest size.", "series_in_r²SCAN": {"hydrostatic_pressure": {"volume_change_%": [-1.5, 0.0, 1.5], "pressure_GPa": [1.95, 0.0, -2.08], "lowest_form": {"mean_distance_from_In_to_its_2_nearest_O_Å": [2.497, 2.518, 2.54]}, "saddle": {"mean_distance_from_In_to_its_2_nearest_O_Å": [2.387, 2.398, 2.408]}, "barrier_eV": [0.845, 0.817, 0.79]}, "biaxial_strain_on_(0 0 1)": {"strain_%": [-2.0, -1.0, 0.0, 1.0, 2.0], "stress_GPa": [-6.44, -3.37, 0.0, 3.68, 7.53], "volume_change_per_unit_strain": 1.76, "lowest_form": {"mean_distance_from_In_to_its_2_nearest_O_Å": [2.471, 2.495, 2.518, 2.541, 2.56]}, "saddle": {"mean_distance_from_In_to_its_2_nearest_O_Å": [2.372, 2.386, 2.398, 2.409, 2.42]}, "barrier_eV": [0.95, 0.876, 0.817, 0.77, 0.731]}, "uniaxial_stress_along_[1 0 0]": {"strain_%": [-1.0, 0.0, 1.0], "stress_GPa": [-2.91, 0.0, 2.94], "volume_change_per_unit_strain": 0.57, "lowest_form": {"mean_distance_from_In_to_its_2_nearest_O_Å": [2.512, 2.518, 2.523]}, "saddle": {"mean_distance_from_In_to_its_2_nearest_O_Å": [2.399, 2.398, 2.396]}, "barrier_eV": [0.808, 0.817, 0.829]}}, "run_times": ["r²SCAN relaxation and search for lower states of the perfect supercell, in the DFT code (160 atoms): 101 s on 8 vCPUs (AMD EPYC).", "r²SCAN relaxation and search for lower states, in the DFT code (161 atoms): 342 s on 8 vCPUs (Intel Xeon).", "r²SCAN relaxations and searches for lower states under strain of the perfect supercell, in the DFT code, 3 runs (160 atoms): 156 to 574 s each on 8 vCPUs (AMD EPYC).", "r²SCAN relaxations and searches for lower states under strain, in the DFT code (161 atoms): 986 s on 8 vCPUs (AMD EPYC).", "r²SCAN saddle search and search for lower states, in the DFT code (161 atoms): 612 s on 8 vCPUs (Intel Xeon).", "r²SCAN saddle searches and searches for lower states under strain, in the DFT code (161 atoms): 872 s on 8 vCPUs (AMD EPYC).", "HSE06 relaxation and search for lower states of the perfect supercell, in the DFT code (160 atoms): 24 s on one H200.", "HSE06 relaxation and search for lower states, in the DFT code (161 atoms): 26 s on one H100.", "HSE06 saddle search and search for lower states, in the DFT code (161 atoms): 36 s on one H100.", "PBEsol relaxation and search for lower states of the perfect supercell, in the DFT code (160 atoms): 53 s on 8 vCPUs (AMD EPYC).", "PBEsol relaxation and search for lower states, in the DFT code (161 atoms): 159 s on 8 vCPUs (Intel Xeon).", "PBEsol saddle search and search for lower states, in the DFT code (161 atoms): 195 s on 8 vCPUs (Intel Xeon)."]}